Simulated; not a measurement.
{"formula": "Y4Pt2Zn5", "space_group": "P2/m", "property": "electric field gradients and quadrupole couplings", "method": {"name": "r²SCAN", "program": "dft", "known_error": "These runs use's own PAW data, which differ from the ground state's."}, "notes": ["The gradients are for atoms at rest. Vzz is the tensor's principal value of largest size. A coupling is the size of eQVzz/h, for the isotope's tabulated quadrupole moment Q (Stone, IAEA, INDC(NDS)-0833, 2021). A site's number counts its element's sites in the structure's order.", "Spin–orbit coupling is left out, which can move the gradients at and beside Pt. In our tests it moved some heavy elements' by next to nothing, and Bi's in Bi₂Se₃ by over half.", "We haven't compared a gradient at Pt with measurement, so the known error doesn't cover it."], "caution": "Some of these results are doubtful; see the notes after them.", "values": {"sites": {"Y1": {"Vzz_1e21_V_per_m2": 2.33, "asymmetry": 0.57}, "Y2": {"Vzz_1e21_V_per_m2": 7.45, "asymmetry": 0.37}, "Pt": {"Vzz_1e21_V_per_m2": 33.4, "asymmetry": 0.4, "Vzz_axis": "along b"}, "Zn1": {"Vzz_1e21_V_per_m2": 9.02, "asymmetry": 0.57, "isotope": "67Zn", "quadrupole_coupling_size_MHz": 26.6, "highest_NQR_line_MHz": 7.57}, "Zn2": {"Vzz_1e21_V_per_m2": 5.54, "asymmetry": 0.95, "isotope": "67Zn", "quadrupole_coupling_size_MHz": 16.3, "highest_NQR_line_MHz": 4.36}, "Zn3": {"Vzz_1e21_V_per_m2": 5.89, "asymmetry": 0.85, "isotope": "67Zn", "quadrupole_coupling_size_MHz": 17.4, "highest_NQR_line_MHz": 4.71}}}, "structure": {"cell": {"a": 7.026, "b": 3.626, "c": 9.175, "beta": 93.29}, "sites": [["Y", "2m", 0.2502, 0, 0.5519], ["Y", "2m", 0.3231, 0, 0.1288], ["Pt", "2n", 0.4341, 0.5, 0.3505], ["Zn", "1b", 0, 0.5, 0], ["Zn", "2n", 0.0526, 0.5, 0.2958], ["Zn", "2n", 0.2908, 0.5, 0.8403]], "relaxed_in": "r²SCAN", "starting_structure": "a guess, made by putting other elements into a known structure and scaling its cell"}, "ground_state": {"method": "r²SCAN", "program": "dft", "energy_above_hull_meV_per_atom": 140, "magnetic_order": "none"}, "notes_on_the_results": {"notes": ["By Löwdin's projections in the DFT code, Pt's d orbitals hold 9.08 electrons, and dxy + dx²−y² − (dxz + dyz)/2 − dz² is +0.01, with z along the axis of Vzz. These counts move charge from anions to cations, so they compare only between sites with like neighbours, and to about 0.03 electron. A positive imbalance makes Vzz more positive, but uneven p orbitals, which aren't counted, often outweigh it.", "The gradient at Pt is what is left of large parts that cancel.", "At Y1, Y2, Zn1, Zn2 and Zn3, a coarser mesh of k-points may change the gradient by up to a quarter, or by 0.04 × 10²¹ V/m² where it is small.", "Where the asymmetry is near 1, Vzz's sign and axis say little."]}, "run_times": {"this_property": ["r²SCAN single point with electric field gradients (11 atoms, 792 k-points): 63 s on 4 vCPUs (Intel Xeon).", "r²SCAN single point with electric field gradients on a coarser k-mesh as a check (11 atoms, 378 k-points): 86 s on 4 vCPUs (Intel Xeon).", "r²SCAN single point (11 atoms, 378 k-points): 18 s on 16 vCPUs (AMD EPYC).", "Together these used 15 vCPU-minutes."]}}